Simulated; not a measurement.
{"formula": "CsV3O6(SeO3)2", "space_group": "P6_3", "property": "surface energy and band edges", "of": {"face": "(1 1 -2 0)", "termination": "O (out of Cs2O8Se4), with O (out of 8 O) at 1.33 Å, half a plane of V at 1.60 Å, half a plane of V at 1.92 Å, 7 O (out of 8 O) at 2.20 Å, V at 3.23 Å, Cs2O7Se4 (out of Cs2O8Se4) at 3.54 Å and V at 3.85 Å beneath it as cut"}, "method": {"name": "r²SCAN on a slab", "program": "dft"}, "notes": ["The cut isn't flat, but goes round some atoms.", "The slab is bare and stoichiometric. A learned potential (PET-OMat) chose its cut and starting positions, from which r²SCAN relaxed it, with its middle held.", "The remaining notes are on the crystal's structure and ground state.", "In a chromate or an alkali metal's vanadate, the gap in r²SCAN can be too wide, as four were by 15 to 23% in our tests."], "caution": "Some of these results are doubtful; see the notes after them.", "values": {"surface_energy_J_per_m2": null, "ionisation_energy_eV": null, "electron_affinity_eV": null}, "structure": {"cell": {"a": 7.124, "c": 11.732}, "sites": [["Cs", "2b", "1/3", "2/3", -0.0063], ["V", "6c", 0.1225, 0.3331, 0.3115], ["Se", "2a", 0, 0, 0.0942], ["Se", "2b", "1/3", "2/3", 0.5323], ["O", "6c", 0.0819, 0.5377, 0.2856], ["O", "6c", 0.1164, 0.8663, 0.1572], ["O", "6c", 0.121, 0.8704, 0.8426], ["O", "6c", 0.1995, 0.7834, 0.471]], "relaxed_in": "r²SCAN", "starting_structure": "a measured one from the Crystallography Open Database", "slab": {"atoms": 144, "thickness_A": 14.2, "surface_cell": {"a": 12.34, "b": 11.73, "gamma": 90.0}}}, "ground_state": {"method": "r²SCAN", "program": "dft", "energy_above_hull_meV_per_atom": 0, "magnetic_order": "none"}, "notes_on_the_results": {"notes": ["More than 3.5 Å below the face, neighbouring atoms move 0.6 Å against each other as the slab relaxes, so it may no longer be a piece of this crystal. So its figures are unreliable, and none is given as a value.", "The cut breaks 13.8 Cs–O (3.12 to 3.67 Å) and 8.3 V–O (1.98 to 2.14 Å) bonds per nm², besides 2.8 Cs–O (3.76 Å) contacts, for the two new faces together."], "on_the_method": {"known_error": "None applies, since it gives no value."}}, "run_times": {"this_property": ["The learned potential PET-OMat, first guess at the structure, which DFT may not use (36 atoms): 11 s on 4 vCPUs (Intel Xeon).", "The learned potential PET-OMat, screening and relaxations of candidate slabs, 8 runs: from 9 s (at most 128 atoms) to 14 min (at most 200 atoms, 8 faces) on 16 vCPUs, summing to 37 min.", "r²SCAN single point, 17 runs: from 14 s (72 atoms, 4 k-points, cell with vacuum) to 16 min (144 atoms, 24 k-points, cell with vacuum) on 16 vCPUs, summing to 41 min.", "r²SCAN single point, 5 runs (36 atoms): from 38 s (3×3×3 k-mesh) to 85 s (36 k-points) on 4 vCPUs (Intel Xeon), summing to 4.9 min.", "r²SCAN single point, 3 runs (cell with vacuum): from 7.2 min to 20 min (both of those: 216 atoms, 24 k-points) on 32 vCPUs, summing to 44 min.", "r²SCAN relaxation in a fixed cell, 8 runs (cell with vacuum): from 80 s (108 atoms, 6 k-points, 8 steps) to 6.4 min (144 atoms, 12 k-points, 5 steps) on 16 vCPUs, summing to 26 min.", "r²SCAN single point with band energies, 2 runs (108 atoms, 6 k-points, bands at 14 k-points, cell with vacuum): 84 s to 2.2 min each on 16 vCPUs.", "r²SCAN single point with band energies, 2 runs (36 atoms, bands at 1 k-point): 38 s (18 k-points) and 43 s (32 k-points) on 4 vCPUs (Intel Xeon).", "HSE06 single point with band energies (36 atoms, 32 k-points, bands at 1 k-point): 45 s on 16 vCPUs (AMD EPYC).", "HSE06 single point, 2 runs (72 atoms, 4 k-points, cell with vacuum): 80 s to 2.2 min each on 16 vCPUs (AMD EPYC).", "Together these used 54 vCPU-hours.", "These runs were for 8 cuts of its faces together."]}}